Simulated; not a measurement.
{"formula": "Mn2VGa", "space_group": "Fm-3m", "property": "formation and cohesive energy", "units": {"formation energy": "eV per atom", "cohesive energy": "eV per atom"}, "notes": ["These energies are for 0 K, without zero-point motion, and without spin–orbit coupling unless their method names it.", "The starting structure is a calculated one from the Materials Project, with 4 atoms in the primitive cell.", "Each ground state has the lowest of a few collinear magnetic orders, which needn't be the real crystal's.", "A method without structure_from relaxed the crystal itself. Its time sums all of its runs on this crystal, with any search of magnetic orders. A method with structure_from starts from that ground state, whose runs its time leaves out, and so does one with relaxed_again_from, which then relaxes the crystal by its own method. Runs on elements and free atoms, which many crystals share, are mostly left out too. Machines differ, so like runs' times can differ severalfold. K-points are counted before symmetry."], "calculated": {"learned potentials": [{"method": "MACE-MPA-0 (a learned potential that was trained on PBE), at its own relaxed structure and not DFT's", "program": "UPET 0.3.1; MACE 0.3.16; ASE 3.30", "values": {"formation energy": -0.237}, "vCPU_hours": 0.35, "longest_run": "The learned potentials MACE-MPA-0, PET-MAD, PET-OMat and PET-OMATPES, relaxation in each (10 atoms): 36 s on 4 vCPUs (Intel Xeon)", "time_is_shared_with": ["PET-OMATPES", "PET-OMat"]}, {"method": "PET-OMat (a learned potential that was trained on PBE), at its own relaxed structure and not DFT's", "program": "UPET 0.3.1; MACE 0.3.16; ASE 3.30", "values": {"formation energy": -0.231}, "vCPU_hours": 0.35, "longest_run": "The learned potentials MACE-MPA-0, PET-MAD, PET-OMat and PET-OMATPES, relaxation in each (10 atoms): 36 s on 4 vCPUs (Intel Xeon)", "time_is_shared_with": ["PET-OMATPES", "MACE-MPA-0"]}, {"method": "PET-OMATPES (a learned potential that was trained on r²SCAN), at its own relaxed structure and not DFT's", "program": "UPET 0.3.1; MACE 0.3.16; ASE 3.30", "notes": ["In our tests against r²SCAN, PET-OMATPES's formation energies were typically 0.05 eV too low for each Mn (with a scatter of 0.07)."], "values": {"formation energy": -0.391}, "vCPU_hours": 0.35, "longest_run": "The learned potentials MACE-MPA-0, PET-MAD, PET-OMat and PET-OMATPES, relaxation in each (10 atoms): 36 s on 4 vCPUs (Intel Xeon)", "time_is_shared_with": ["PET-OMat", "MACE-MPA-0"]}], "the local density approximation": [{"method": "LDA", "program": "our DFT code", "notes": ["Its PAW files were made for PBE, and in tests two programs' LDA formation energies typically differed by 0.01 eV per atom, and by 0.02 in oxides."], "values": {"formation energy": -0.205}, "magnetic_order": "ferrimagnetic", "vCPU_hours": 0.47, "longest_run": "Our DFT code, LDA single point (8 atoms, 432 k-points, spin-polarised, light settings): 2.1 min on 4 vCPUs (AMD EPYC)"}], "GGAs": [{"method": "AM05", "program": "VASP 6.6.1", "values": {"formation energy": -0.269}, "magnetic_order": "ferrimagnetic", "notes_on_the_results": {"notes": ["Its formation energy is from fcc Mn (space group Fm-3m, not its usual form), bcc V (space group Im-3m) and α-Ga (space group Cmce)."]}}, {"method": "BLYP", "program": "our DFT code", "values": {"formation energy": -0.13}, "magnetic_order": "ferrimagnetic", "vCPU_hours": 0.41, "longest_run": "Our DFT code, BLYP single point (8 atoms, 432 k-points, spin-polarised, light settings): 29 s on 4 vCPUs (Intel Xeon)"}, {"method": "PBE", "program": "VASP 6.6.1", "values": {"formation energy": -0.209}, "magnetic_order": "ferrimagnetic"}, {"method": "PBE", "program": "our DFT code", "values": {"formation energy": -0.21}, "magnetic_order": "ferrimagnetic", "vCPU_hours": 0.5, "longest_run": "Our DFT code, PBE single point (8 atoms, 864 k-points, spin-polarised): 58 s on 4 vCPUs (Intel Xeon)"}, {"method": "PBEsol", "program": "our DFT code", "values": {"formation energy": -0.222}, "magnetic_order": "ferrimagnetic", "vCPU_hours": 0.41, "longest_run": "Our DFT code, PBEsol single point (8 atoms, 432 k-points, spin-polarised, light settings): 30 s on 4 vCPUs (Intel Xeon)"}, {"method": "PBEsol", "program": "VASP 6.6.1", "values": {"formation energy": -0.22}, "magnetic_order": "ferrimagnetic"}, {"method": "revPBE", "program": "our DFT code", "values": {"formation energy": -0.21}, "magnetic_order": "ferrimagnetic", "vCPU_hours": 0.45, "longest_run": "Our DFT code, revPBE single point (8 atoms, 864 k-points, spin-polarised): 40 s on 4 vCPUs (Intel Xeon)"}, {"method": "RPBE", "program": "our DFT code", "values": {"formation energy": -0.21}, "magnetic_order": "ferrimagnetic", "vCPU_hours": 0.39, "longest_run": "Our DFT code, RPBE single point (8 atoms, 432 k-points, spin-polarised, light settings): 29 s on 4 vCPUs (Intel Xeon)"}], "GGAs with dispersion forces": [{"method": "BEEF-vdW", "program": "VASP 6.6.1", "values": {"formation energy": -0.222}, "magnetic_order": "ferrimagnetic"}, {"method": "optB86b-vdW", "program": "VASP 6.6.1", "values": {"formation energy": -0.246}, "magnetic_order": "ferrimagnetic"}, {"method": "optB88-vdW", "program": "VASP 6.6.1", "values": {"formation energy": -0.219}, "magnetic_order": "ferrimagnetic"}, {"method": "PBE+D3", "program": "our DFT code", "values": {"formation energy": -0.27}, "magnetic_order": "ferrimagnetic", "vCPU_hours": 0.37, "longest_run": "Our DFT code, PBE+D3 single point (8 atoms, 432 k-points, spin-polarised, light settings): 31 s on 4 vCPUs (Intel Xeon)"}, {"method": "rev-vdW-DF2", "program": "VASP 6.6.1", "values": {"formation energy": -0.237}, "magnetic_order": "ferrimagnetic"}, {"method": "revPBE+D3", "program": "our DFT code", "values": {"formation energy": -0.287}, "magnetic_order": "ferrimagnetic", "vCPU_hours": 0.46, "longest_run": "Our DFT code, revPBE+D3 single point (8 atoms, 432 k-points, spin-polarised, light settings): 31 s on 4 vCPUs (Intel Xeon)"}, {"method": "rVV10", "program": "VASP 6.6.1", "values": {"formation energy": -0.207}, "magnetic_order": "ferrimagnetic"}, {"method": "vdW-DF-cx", "program": "VASP 6.6.1", "values": {"formation energy": -0.26}, "magnetic_order": "ferrimagnetic", "notes_on_the_results": {"notes": ["Its formation energy is from antiferromagnetic fcc Mn (space group Fm-3m, not its usual form), bcc V (space group Im-3m) and α-Ga (space group Cmce)."]}}, {"method": "vdW-DF2", "program": "VASP 6.6.1", "values": {"formation energy": -0.115}, "magnetic_order": "ferrimagnetic"}, {"method": "vdW-DF3-opt2", "program": "VASP 6.6.1", "values": {"formation energy": -0.239}, "magnetic_order": "ferrimagnetic", "notes_on_the_results": {"notes": ["Its formation energy is from antiferromagnetic fcc Mn (space group Fm-3m, not its usual form), bcc V (space group Im-3m) and α-Ga (space group Cmce)."]}}, {"method": "BEEF-vdW, with its ensemble's spread", "program": "VASP 6.6.1", "relaxed_again_from": "r²SCAN", "magnetic_order_of_its_ground_state": "ferrimagnetic", "uncertainty_of_the_calculation": {"formation energy": 0.09}, "values": {"formation energy": -0.221}}], "meta-GGAs": [{"method": "LAK", "program": "VASP 6.6.1", "values": {"formation energy": -0.294}, "magnetic_order": "ferrimagnetic", "notes_on_the_results": {"notes": ["Its formation energy is from antiferromagnetic δ-Mn (space group Im-3m, not its usual form), bcc V (space group Im-3m, antiferromagnetic in LAK, unlike the real metal) and α-Ga (space group Cmce)."]}}, {"method": "MS2", "program": "VASP 6.6.1", "notes": ["In our tests on magnetic metals, MS2's runs in VASP on one structure settled in states up to 0.17 eV per atom apart."], "values": {"formation energy": -0.335}, "magnetic_order": "ferrimagnetic", "notes_on_the_results": {"notes": ["Its formation energy is from antiferromagnetic distorted δ-Mn (space group I4/mmm, not its usual form), bcc V (space group Im-3m) and α-Ga (space group Cmce)."]}}, {"method": "revTPSS", "program": "VASP 6.6.1", "notes": ["In our tests this functional took one or more elements, which it isn't run on, to energies that seem too low by over 0.1 eV per atom. A compound could do the same."], "values": {"formation energy": -0.309}, "magnetic_order": "ferrimagnetic"}, {"method": "r²SCAN", "program": "our DFT code", "values": {"formation energy": -0.311, "cohesive energy": 3.8}, "magnetic_order": "ferrimagnetic", "vCPU_hours": 0.23, "longest_run": "Our DFT code, r²SCAN single point with band energies (4 atoms, 16×16×16 k-mesh, bands at 132 k-points, spin-polarised): 32 s on 4 vCPUs (Intel Xeon)", "notes_on_the_results": {"notes": ["Its formation energy is from antiferromagnetic δ-Mn (space group Im-3m, lower in r²SCAN than its usual form), bcc V (space group Im-3m) and α-Ga (space group Cmce)."]}}, {"method": "r²SCAN", "program": "VASP 6.6.1", "values": {"formation energy": -0.309, "cohesive energy": 3.79}, "magnetic_order": "ferrimagnetic", "notes_on_the_results": {"notes": ["Its formation energy is from antiferromagnetic δ-Mn (space group Im-3m, lower in r²SCAN than its usual form), bcc V (space group Im-3m) and α-Ga (space group Cmce)."]}}, {"method": "r²SCAN+D3", "program": "our DFT code", "values": {"formation energy": -0.319}, "magnetic_order": "ferrimagnetic", "vCPU_hours": 0.28, "longest_run": "Our DFT code, r²SCAN+D3 single point (8 atoms, 432 k-points, spin-polarised, light settings): 23 s on 4 vCPUs (Intel Xeon)", "notes_on_the_results": {"notes": ["Its formation energy is from antiferromagnetic δ-Mn (space group Im-3m, not its usual form), bcc V (space group Im-3m) and α-Ga (space group Cmce)."]}}, {"method": "r²SCAN+D4", "program": "our DFT code", "values": {"formation energy": -0.323}, "magnetic_order": "ferrimagnetic", "vCPU_hours": 0.25, "longest_run": "Our DFT code, r²SCAN+D4 single point (8 atoms, 864 k-points, spin-polarised): 20 s on 4 vCPUs (Intel Xeon)", "notes_on_the_results": {"notes": ["Its formation energy is from antiferromagnetic δ-Mn (space group Im-3m, not its usual form), bcc V (space group Im-3m) and α-Ga (space group Cmce)."]}}, {"method": "r²SCAN+rVV10", "program": "our DFT code", "values": {"formation energy": -0.323, "cohesive energy": 4.05}, "magnetic_order": "ferrimagnetic", "vCPU_hours": 0.26, "longest_run": "Our DFT code, r²SCAN+rVV10 single point (8 atoms, 256 k-points, spin-polarised, light settings): 24 s on 4 vCPUs (Intel Xeon)", "notes_on_the_results": {"notes": ["Its formation energy is from antiferromagnetic δ-Mn (space group Im-3m, lower in r²SCAN+rVV10 than its usual form), bcc V (space group Im-3m) and α-Ga (space group Cmce)."]}}, {"method": "SCAN", "program": "VASP 6.6.1", "values": {"formation energy": -0.298}, "magnetic_order": "ferrimagnetic", "notes_on_the_results": {"notes": ["Its formation energy is from antiferromagnetic δ-Mn (space group Im-3m, not its usual form), bcc V (space group Im-3m, ferromagnetic in SCAN, unlike the real metal) and α-Ga (space group Cmce)."]}}], "hybrid functionals": [{"method": "HSE06", "program": "our DFT code", "values": {"formation energy": -0.352}, "magnetic_order": "ferrimagnetic", "vCPU_hours": 1.7, "longest_run": "Our DFT code, HSE06 relaxation (4 atoms, 432 k-points, spin-polarised, 5 steps): 4.2 min on 16 vCPUs (AMD EPYC)", "notes_on_the_results": {"notes": ["Its formation energy is from antiferromagnetic δ-Mn (space group Im-3m, not its usual form), bcc V (space group Im-3m, ferromagnetic in the lowest state that our search found in HSE06, unlike the real metal; the moments lower it by about 35 meV per atom) and α-Ga (space group Cmce)."]}}, {"method": "HSEsol", "program": "our DFT code", "values": {"formation energy": -0.357}, "magnetic_order": "ferrimagnetic", "vCPU_hours": 1.2, "longest_run": "Our DFT code, HSEsol relaxation (4 atoms, 432 k-points, spin-polarised, 4 steps): 2.5 min on 16 vCPUs (AMD EPYC)", "notes_on_the_results": {"notes": ["Its formation energy is from antiferromagnetic δ-Mn (space group Im-3m, not its usual form), bcc V (space group Im-3m, ferromagnetic in the lowest state that our search found in HSEsol, unlike the real metal) and α-Ga (space group Cmce)."]}}, {"method": "r²SCAN0", "program": "our DFT code", "values": {"formation energy": -0.419}, "magnetic_order": "ferrimagnetic", "vCPU_hours": 2.2, "longest_run": "Our DFT code, r²SCAN0 relaxation (4 atoms, 432 k-points, spin-polarised, 5 steps): 3.3 min on 16 vCPUs (AMD EPYC)", "notes_on_the_results": {"notes": ["Its formation energy is from antiferromagnetic δ-Mn (space group Im-3m, not its usual form), bcc V (space group Im-3m, ferromagnetic in the lowest state that our search found in r²SCAN0, unlike the real metal) and α-Ga (space group Cmce)."]}}], "the RPA": [{"method": "RPA", "program": "VASP 6.6.1", "structure_from": "r²SCAN", "magnetic_order_of_its_ground_state": "ferrimagnetic", "qualified_as": {"formation energy": "from α-Mn"}, "uncertainty_of_the_calculation": {"formation energy": 0.06}, "notes": ["In our two tests on magnetic alloys the RPA was no surer than r²SCAN.", "The RPA's orbitals, r²SCAN's and not PBEsol's, were chosen here partly because they matched measured energies and volumes slightly better, in tests that may have included this crystal."], "values": {"formation energy": -0.2}}]}, "without_a_value": [{"methods": ["r²SCAN in ABINIT"], "why": "It gave no result. The electrons did not reach self-consistency."}, {"methods": ["PBE+U in our DFT code"], "why": "Our set-up doesn't run it: PBE+U's Hubbard U and elements' energies were fitted to oxides, and don't hold in an alloy."}, {"methods": ["r²SCAN-L in VASP"], "why": "Our set-up doesn't run it."}, {"methods": ["OFR2 in VASP"], "why": "It gave no result. The electrons settled in another state when the bands were calculated."}, {"methods": ["AFQMC on cohesion, on r²SCAN in our DFT code"], "why": "Our set-up doesn't run it: As it's set up here, AFQMC walks closed shells at one k-point, so it takes only an insulator without moments, and this crystal isn't one."}, {"methods": ["diffusion Monte Carlo on cohesion, on r²SCAN in our DFT code"], "why": "Our set-up doesn't run it: As it's set up here, diffusion Monte Carlo takes only an insulator without moments, and this crystal isn't one."}], "notes_on_the_results": {"notes_on_several_methods": [{"methods": ["BLYP", "PBE", "PBEsol", "revPBE", "RPBE", "BEEF-vdW"], "note": "Its formation energy is from α-Mn (space group I-43m, taken as ferrimagnetic, unlike the real metal), bcc V (space group Im-3m) and α-Ga (space group Cmce)."}, {"methods": ["optB86b-vdW", "optB88-vdW", "PBE+D3", "rev-vdW-DF2", "revPBE+D3", "rVV10", "vdW-DF2", "revTPSS"], "note": "Its formation energy is from antiferromagnetic γ-Mn (space group I4/mmm, not its usual form), bcc V (space group Im-3m) and α-Ga (space group Cmce)."}]}}